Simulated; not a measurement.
{"formula": "CuAsS", "space_group": "Pnma", "property": "surface energy and work function", "of": {"face": "(0 0 1)", "termination": "S, with As at 0.12 Å beneath it as cut"}, "method": {"name": "r²SCAN on a slab", "program": "dft", "known_error": "In our r²SCAN tests, work functions were 0.2 eV too low on average and up to 0.7 (37 faces of 16 crystals), and five elements' mean surface energies within 21% of measurement; compounds' are untested."}, "notes": ["The surface stress is rough: in our test on one face of a metal, it went from 0.8 to 1.9 N/m with the mesh and the thickness.", "The cut breaks 4.7 As–S (2.27 Å), 4.7 Cu–As (2.37 Å) and 4.7 Cu–S (2.28 Å) bonds per nm², for the two new faces together.", "The slab is bare and stoichiometric. A learned potential (PET-OMat) chose its cut and starting positions, from which r²SCAN relaxed it. A reconstruction may have been missed, and no other thickness was tried.", "The remaining notes are on the crystal's structure and ground state.", "r²SCAN puts Cu's and Ag's filled d levels too high, so such a compound's gap is typically 0.6 to 1.1 eV too narrow, and can close."], "caution": "Some of these results are doubtful; see the notes after them.", "values": {"surface_energy_J_per_m2": 0.59, "work_function_eV": null, "tensile_surface_stress_averaged_over_directions_N_per_m": -0.7, "outer_atoms_move_out_from_slab_middle_A": {"S": -0.18}}, "structure": {"cell": {"a": 11.339, "b": 3.77, "c": 5.41}, "sites": [["Cu", "4c", 0.1741, 0.25, 0.0671], ["As", "4c", 0.0134, 0.25, 0.3486], ["S", "4c", 0.3317, 0.25, 0.3272]], "relaxed_in": "r²SCAN", "starting_structure": "a measured one from the Crystallography Open Database", "slab": {"atoms": 24, "thickness_A": 10.8, "surface_cell": {"a": 3.77, "b": 11.34, "gamma": 90.0}}}, "ground_state": {"method": "r²SCAN", "program": "dft", "energy_above_hull_meV_per_atom": 0, "magnetic_order": "none"}, "notes_on_the_results": {"notes": ["The crystal has next to no gap, but the slab has one of 0.46 eV, and its Fermi level is taken at the middle of that. So its levels are unreliable, and aren't given as values.", "Relaxing forms new As–S bonds of 2.22 Å in place of severed ones."]}, "run_times": {"this_property": ["The learned potential PET-OMat, first guess at the structure, which DFT may not use (12 atoms): 10 s on 4 vCPUs (AMD EPYC).", "The learned potential PET-OMat, screening and relaxations of candidate slabs, 3 runs (at most 112 atoms): from 57 s (1 face) to 3.9 min (13 faces) on 16 vCPUs, summing to 6.2 min.", "r²SCAN relaxation in a fixed cell, 3 runs (cell with vacuum): from 65 s (12 atoms, 70 k-points, 4 steps) to 19 min (72 atoms, 15 k-points, 6 steps) on 16 vCPUs (AMD EPYC), summing to 24 min.", "r²SCAN single point (12 atoms, 150 k-points, cell with vacuum): 64 s on 4 vCPUs (AMD EPYC).", "r²SCAN single point, 5 runs: from 20 s (12 atoms, 900 k-points) to 45 min (72 atoms, 32 k-points, cell with vacuum) on 16 vCPUs, summing to 49 min.", "r²SCAN single point with band energies, 2 runs (cell with vacuum): 32 s (12 atoms, 150 k-points, bands at 33 k-points) and 97 s (24 atoms, 75 k-points, bands at 21 k-points) on 16 vCPUs (AMD EPYC).", "Together these used 22 vCPU-hours.", "These runs were for 3 cuts of its faces together."]}}